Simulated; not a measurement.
{"formula": "Zr2(PO4)3", "space_group": "Pbcn", "property": "Bader charges", "method": {"name": "r²SCAN, with Bader's analysis of the density", "program": "our DFT code", "known_error": "In our tests on over 100 crystals, our DFT code's and VASP's mean charges of an element differed by 0.01 e in the median, and by about 0.3 e at most, in perchlorates, where our DFT code's match a calculation with all the electrons."}, "notes": ["A Bader charge is not an oxidation state: in a salt it's usually smaller, and in an alloy it also counts how the atoms share the space.", "Our own script averages the atoms' charges, and gives any maximum of the density on a bond between two like atoms of a non-metal or metalloid to those atoms.", "Electrons between the atoms, as in an electride, count as an atom's unless the density has a maximum there.", "The remaining notes are on the crystal's structure and ground state.", "r²SCAN can give a metal moments that are too large, or that the real one lacks, and can choose the wrong order."], "caution": "The crystal's structure or ground state is in some doubt; see the notes after the results.", "structure": {"cell": {"a": 12.614, "b": 8.994, "c": 9.044}, "sites": [["Zr", "8d", 0.1184, 0.25, 0.0331], ["P", "4c", 0, 0.5316, 0.25], ["P", "8d", 0.1434, 0.1116, 0.3914], ["O", "8d", 0.0361, 0.1739, 0.4386], ["O", "8d", 0.0658, 0.3702, 0.8522], ["O", "8d", 0.0751, 0.434, 0.1591], ["O", "8d", 0.1431, 0.0573, 0.9129], ["O", "8d", 0.163, 0.1473, 0.2284], ["O", "8d", 0.2307, 0.1795, 0.4873]], "relaxed_in": "r²SCAN", "starting_structure": "a calculated one from the Materials Project"}, "values": {"mean_charges_e": {"Zr": 2.83, "P": 3.92, "O": -1.45}, "mean_basin_volumes_Å3": {"Zr": 10.0, "P": 2.8, "O": 17.6}}, "ground_state": {"method": "r²SCAN", "program": "our DFT code", "energy_above_hull_meV_per_atom": 62, "magnetic_order": "ferromagnetic", "kind_of_order_is_decided_in_this_method": false}, "notes_on_the_results": {"notes": ["The basins leave out 7% of the cell, where the density is under 0.001 electrons per bohr³.", "The remaining notes are on the crystal's structure and ground state.", "The crystal's relaxation began in space group P2_1/c with 68 atoms in the primitive cell, and ended within 0.03 Å of the higher symmetry of space group Pbcn.", "The magnetic order is undecided, since the lowest states are too close to rank with confidence.", "The ground state's Fermi level lies about 0.2 eV below a gap of about 5.1 eV, with 4 holes between them for every 68 atoms. The crystal's carriers and moments are those of holes in its anions' p bands. A functional without exact exchange spreads such holes too far, and so can a hybrid on the same symmetric structure. A real crystal would probably trap them, on single anions or in bonds between two, and not be a magnetic metal."]}, "run_times": {"this_property": ["Our DFT code, r²SCAN single point with Bader charges (68 atoms, 96 k-points, spin-polarised): 7.2 min on 16 vCPUs (AMD EPYC)."]}}